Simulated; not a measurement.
{"formula": "CsNa2Be6(BO3)5", "space_group": "C2", "property": "orbital make-up of the electronic states", "method": {"name": "r²SCAN, with Löwdin's projections of the states", "program": "our DFT code", "known_error": "In our tests on 61 crystals, our DFT code and VASP agreed within 0.05 eV on a centre and 1 point on a share nine times in ten, but another choice of orbitals often changes a share by 10 to 60% of itself, and typically moves a centre by 0.1 eV, or by 0.3 for an early metal's d and 0.7 for a metal's p."}, "notes": ["Our DFT code projects the states on free atoms' orbitals, made orthogonal by Löwdin's method, and our own script averages over energy, so counts and shares are approximate.", "A shell's centre is the mean energy of the middle 80% of its filled states, over all its element's atoms, and its marks are the means around their 10% and 90% points. Its count includes its share of the bonds, so a formally empty shell has one too.", "What a shell has below the lowest energy that is counted, as in the 2s bands of N, O and F, is left out, so its count can be short.", "Energies are from the valence-band top, and states are counted down to −12 eV, or −17 for Cs 5p. A shell may have gaps between its marks, so its centre is a mean and needn't be a level. Weight in a distant band can pull a mark far out, and the centre too.", "The shares of the highest filled and the lowest empty state are means over any states that are degenerate with them. Those within 0.3 eV can differ, since a flatter band nearby can outweigh that state.", "The empty d shell of Cs isn't projected on, so the other atoms' shares take in part of that weight.", "These states are calculated without spin–orbit coupling, which would split Cs 5p.", "The remaining notes are on the crystal's structure and ground state.", "The gap in r²SCAN is typically 20 to 30% too narrow, by our tests."], "caution": "Some of these results are doubtful; see the notes after them.", "values": {"filled_shells": {"Cs 5p": {"electrons_per_atom": 5.9, "centre_eV": -6.32, "lower_mark_eV": -6.6, "upper_mark_eV": -5.6}, "B 2p": {"electrons_per_atom": 1.1, "centre_eV": -4.55, "lower_mark_eV": -6.6, "upper_mark_eV": -2.5}, "O 2p": {"electrons_per_atom": 5.0, "centre_eV": -3.16, "lower_mark_eV": -6.7, "upper_mark_eV": -0.5}}, "shares_within_0.3_eV_of_the_valence_band_top_percent": {"O 2p": 96, "the rest": 4}, "shares_within_0.3_eV_of_the_conduction_band_bottom_percent": {"O 2p": 3, "B 2p": 1, "the rest": 96}, "shares_of_the_highest_filled_state_percent": {"O 2p": 96, "the rest": 4}, "shares_of_the_lowest_empty_state_percent": {"O 2p": 1, "B 2p": 1, "the rest": 98}}, "structure": {"cell": {"a": 13.872, "b": 4.418, "c": 10.848, "beta": 103.19}, "sites": [["Cs", "2a", 0, 0.0036, 0], ["Na", "4c", 0.1859, 0.4817, 0.5412], ["Be", "4c", 0.0125, 0.4754, 0.6346], ["Be", "4c", 0.1423, 0.975, 0.7017], ["Be", "4c", 0.2426, 0.4783, 0.0777], ["B", "2b", 0, 0.9692, 0.5], ["B", "4c", 0.1619, 0.4763, 0.8357], ["B", "4c", 0.1661, 0.4908, 0.2758], ["O", "2b", 0, 0.2784, 0.5], ["O", "4c", 0.0538, 0.8116, 0.6011], ["O", "4c", 0.0886, 0.4959, 0.3325], ["O", "4c", 0.1096, 0.3217, 0.7313], ["O", "4c", 0.1553, 0.4941, 0.1478], ["O", "4c", 0.1636, 0.7857, 0.8346], ["O", "4c", 0.2116, 0.3196, 0.9394], ["O", "4c", 0.2386, 0.9826, 0.6422]], "relaxed_in": "r²SCAN", "starting_structure": "a measured one from the Crystallography Open Database"}, "ground_state": {"method": "r²SCAN", "program": "our DFT code", "energy_above_hull_meV_per_atom": 7, "magnetic_order": "none"}, "notes_on_the_results": {"notes": ["The highest energy at which Cs 5p holds most of the states is −6.22 eV, with no empty range between that and the next filled states.", "The rest of the states lies in shells that aren't named, such as most elements' outer s, or in no orbital, as between the atoms. At the conduction-band bottom it is so large that the named shells are a poor description. Most metals' empty p shells aren't projected on, so their neighbours' counts and shares take in part of that weight."]}, "run_times": {"this_property": ["Our DFT code, r²SCAN single point with density of states (29 atoms, 108 k-points, 1,014-point k-mesh for the density of states): 98 s on 16 vCPUs (AMD EPYC)."]}}